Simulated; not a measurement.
{"material": "amorphous Si₅₅Zr₁₈Mg₁₆P₁₁ oxide", "family": "silicate glasses and oxynitrides", "design": {"base": "Si", "second": "Mg", "second_percent": 16, "third": "Zr", "third_percent": 18, "fourth": "P", "fourth_percent": 11, "nitrogen": 0}, "nominal_atomic_percent": {"Mg": 5.53, "O": 65.46, "P": 3.8, "Si": 19.0, "Zr": 6.22}, "method": "One cell of this glass, which learned potentials quenched from the melt and DFT then relaxed. One cell's values scatter about the glass's. Springs kept the hot anions from pairing. So fast a quench leaves more disorder than a real glass has, and the composition may really crystallise or unmix. VASP then calculated the cells in r²SCAN+rVV10 at one k-point, without spin. A cell counts as relaxed if no force is over 0.15 eV/Å. A learned potential proposes how the ions follow a strain or a field, and directions in which it slides are pinned. That can leave one cell's modulus a fifth too high. The moduli are Voigt's averages, an upper bound. Neighbours are counted within 1.32 times the cation's usual distance to its three nearest anions, and their means are over the cations. The mean bond length averages each kind of bond's median. The formation energy is from the elements' crystals and molecules, whose runs had their own cutoff and k-meshes, with no correction. The electrons' responses are plain r²SCAN's. The spectrum is of independent electrons on a finer mesh, with the empty bands raised by HSE06's shift. Tauc's line is fitted where α is 30,000 to 200,000 per cm, and no gap is given where it ends well below the cells' lowest transitions. The index is at 633 nm, from ε∞ in a finite field, with that spectrum's dispersion.", "check_against_measurements": {"summary": "Against measurements on dense films and bulk glasses of oxides and oxynitrides, this method's mean error, and its root-mean-square error in a change, were: density 1% low and 5% (45 cases); Young's modulus 18% low and 21% (29 cases); index 1% high and 3% (34 cases); dielectric constant κ 3% low and 37% (76 cases); Tauc gap 13% low and 23% (31 cases, and 1 with no value). Over amorphous materials of all sorts, they were 1% high and 2% for 50 bond lengths, and 1% high and 13% for 53 coordination numbers. No formation energy or thermal conductivity was compared.", "properties": {"density": {"bar": "met", "least_change_taken_as_resolved": "12%"}, "Young's modulus": {"bar": "missed, with an error in a change of 21% (23% among films), against a bar of 11% and 64% for predicting no change", "least_change_taken_as_resolved": "26%"}, "refractive index": {"bar": "missed, with an error in a change of 4.1% among films, against a bar of 3.5% and 19% for predicting no change", "least_change_taken_as_resolved": "7%"}, "dielectric constant κ": {"bar": "missed, with an error in a change of 37% (45% among films), against a bar of 15% and 90% for predicting no change", "least_change_taken_as_resolved": "57%"}, "Tauc gap": {"bar": "missed, with an error in a change of 23%, against a bar of 9% and 39% for predicting no change", "least_change_taken_as_resolved": "26%"}, "mean bond length": {"bar": "missed, with an error in a change of 2.7% among films, against a bar of 2% and 22% for predicting no change", "least_change_taken_as_resolved": "4%"}, "mean coordination number": {"bar": "missed, with an error in a change of 13% (15% among films), against a bar of 10% and 69% for predicting no change", "least_change_taken_as_resolved": "17%"}}}, "atoms_in_the_cell": {"Mg": 6, "O": 66, "P": 4, "Si": 19, "Zr": 6}, "density_g_per_cm3": 2.92, "youngs_modulus_gpa": 69.877, "mean_coordination": 4.429, "mean_bond_length_angstrom": 1.788, "formation_energy_ev_per_atom": -2.991, "static_dielectric_constant": 6.581, "refractive_index": 1.623, "tauc_gap_ev": 5.892, "bulk_modulus_gpa": 47.076, "shear_modulus_gpa": 27.892, "electronic_dielectric_constant": 2.588, "hse06_gap_between_levels_at_gamma_ev": 4.902, "failures": [], "structure_from_the_learned_potential": {"cubic_cell_side_angstrom": 11.127, "positions_angstrom": {"Mg": [[0.445, 0.117, 2.308], [9.458, 8.78, 1.517], [10.308, 9.953, 7.674], [10.665, 0.573, 10.351], [5.643, 8.476, 9.103], [7.318, 10.901, 8.947]], "O": [[2.035, 3.695, 3.512], [1.986, 7.714, 0.835], [10.645, 5.421, 9.206], [1.961, 11.038, 1.101], [9.627, 7.542, 5.22], [5.904, 9.071, 2.485], [4.379, 8.145, 10.509], [10.768, 3.185, 2.655], [4.149, 5.074, 4.18], [6.593, 2.356, 4.076], [6.681, 1.484, 6.519], [8.762, 2.914, 6.583], [4.643, 9.933, 5.713], [0.528, 8.298, 7.273], [8.454, 2.162, 2.343], [11.037, 7.427, 2.322], [9.64, 3.553, 0.287], [8.518, 4.784, 4.616], [0.439, 0.86, 6.745], [5.975, 10.054, 7.882], [4.453, 2.458, 5.659], [7.316, 9.476, 5.578], [3.715, 4.543, 1.599], [4.176, 2.961, 8.281], [0.857, 5.661, 7.146], [7.713, 5.742, 10.713], [3.921, 5.55, 7.633], [2.23, 7.092, 9.402], [0.04, 3.205, 7.955], [2.178, 10.274, 5.692], [5.723, 7.721, 6.954], [8.25, 7.967, 3.045], [6.482, 4.139, 6.077], [4.645, 2.423, 0.392], [6.401, 6.737, 1.587], [2.122, 9.554, 10.236], [8.525, 5.47, 1.845], [0.046, 3.054, 5.275], [7.406, 8.989, 9.731], [9.284, 8.14, 8.259], [10.583, 10.044, 5.648], [4.502, 4.713, 10.196], [0.536, 5.625, 0.815], [8.667, 5.482, 7.129], [9.843, 10.116, 9.683], [8.808, 0.33, 7.589], [5.633, 0.197, 1.245], [0.041, 5.315, 4.088], [2.129, 6.21, 2.737], [2.195, 2.773, 6.639], [10.122, 9.994, 2.883], [0.864, 0.679, 4.056], [6.08, 7.017, 4.26], [3.218, 7.233, 5.667], [3.557, 0.543, 7.251], [6.289, 4.335, 1.071], [10.478, 1.162, 1.005], [3.243, 9.23, 7.69], [9.588, 7.712, 10.935], [2.091, 4.339, 9.154], [7.995, 9.908, 0.954], [1.389, 0.74, 9.898], [3.8, 0.239, 10.47], [8.722, 0.936, 4.902], [6.353, 1.027, 9.966], [7.364, 11.009, 3.2]], "P": [[3.424, 10.258, 6.602], [1.136, 6.746, 1.68], [7.209, 5.569, 1.006], [2.313, 11.015, 10.76]], "Si": [[8.157, 4.363, 6.131], [3.066, 4.855, 3.048], [6.594, 7.71, 2.94], [0.626, 2.467, 6.641], [3.692, 4.451, 8.807], [8.966, 8.712, 9.783], [0.47, 3.768, 3.893], [2.81, 8.08, 10.525], [6.026, 9.269, 6.5], [0.696, 4.625, 8.413], [5.194, 0.978, 11.016], [7.795, 1.394, 3.574], [9.824, 2.527, 1.529], [8.311, 1.355, 6.478], [4.745, 3.996, 0.505], [6.025, 2.625, 5.561], [6.739, 10.309, 1.804], [0.728, 11.04, 5.399], [3.615, 2.161, 7.004]], "Zr": [[9.493, 6.22, 3.693], [10.172, 6.863, 7.071], [2.252, 7.341, 7.411], [4.839, 6.224, 5.707], [9.008, 9.613, 4.438], [9.825, 5.509, 10.983]]}}, "structure_relaxed_by_dft": {"cubic_cell_side_angstrom": 11.103, "positions_angstrom": {"Mg": [[0.473, 0.116, 2.3], [9.451, 8.763, 1.508], [10.31, 9.933, 7.664], [10.65, 0.618, 10.316], [5.631, 8.456, 9.071], [7.293, 10.889, 8.918]], "O": [[2.02, 3.682, 3.523], [1.98, 7.695, 0.837], [10.627, 5.433, 9.174], [1.978, 11.032, 1.084], [9.591, 7.539, 5.196], [5.879, 9.053, 2.488], [4.371, 8.125, 10.485], [10.716, 3.237, 2.665], [4.148, 5.049, 4.181], [6.57, 2.351, 4.054], [6.66, 1.474, 6.492], [8.735, 2.913, 6.584], [4.622, 9.903, 5.692], [0.541, 8.263, 7.239], [8.437, 2.155, 2.324], [11.008, 7.399, 2.315], [9.622, 3.554, 0.276], [8.5, 4.779, 4.612], [0.442, 0.841, 6.75], [5.948, 10.048, 7.858], [4.427, 2.447, 5.639], [7.296, 9.468, 5.551], [3.694, 4.528, 1.601], [4.178, 2.945, 8.268], [0.863, 5.622, 7.114], [7.68, 5.732, 10.693], [3.916, 5.533, 7.622], [2.211, 7.071, 9.382], [0.028, 3.183, 7.97], [2.163, 10.233, 5.688], [5.723, 7.705, 6.946], [8.231, 7.944, 3.021], [6.453, 4.135, 6.063], [4.614, 2.411, 0.392], [6.369, 6.715, 1.584], [2.107, 9.536, 10.211], [8.489, 5.45, 1.85], [0.024, 3.032, 5.282], [7.394, 8.981, 9.688], [9.282, 8.135, 8.237], [10.555, 10.018, 5.642], [4.501, 4.714, 10.183], [0.538, 5.603, 0.809], [8.632, 5.486, 7.13], [9.845, 10.104, 9.676], [8.791, 0.324, 7.573], [5.617, 0.193, 1.23], [0.059, 5.329, 4.152], [2.119, 6.193, 2.734], [2.18, 2.772, 6.642], [10.122, 9.969, 2.873], [0.868, 0.689, 4.053], [6.088, 6.99, 4.258], [3.244, 7.217, 5.649], [3.536, 0.532, 7.226], [6.271, 4.316, 1.077], [10.49, 1.18, 1.012], [3.235, 9.197, 7.678], [9.57, 7.697, 10.911], [2.091, 4.323, 9.147], [7.975, 9.87, 0.944], [1.4, 0.744, 9.853], [3.799, 0.23, 10.42], [8.708, 0.938, 4.887], [6.345, 1.048, 9.937], [7.354, 10.982, 3.184]], "P": [[3.41, 10.223, 6.59], [1.134, 6.724, 1.674], [7.183, 5.551, 1.008], [2.315, 10.994, 10.718]], "Si": [[8.131, 4.362, 6.129], [3.055, 4.837, 3.053], [6.576, 7.689, 2.93], [0.612, 2.452, 6.649], [3.692, 4.434, 8.797], [8.954, 8.707, 9.76], [0.458, 3.776, 3.917], [2.798, 8.061, 10.5], [6.009, 9.254, 6.478], [0.697, 4.609, 8.399], [5.178, 0.977, 10.98], [7.778, 1.392, 3.559], [9.812, 2.538, 1.53], [8.291, 1.353, 6.464], [4.728, 3.982, 0.511], [5.999, 2.62, 5.54], [6.719, 10.282, 1.795], [0.723, 11.01, 5.389], [3.601, 2.15, 6.991]], "Zr": [[9.482, 6.205, 3.677], [10.155, 6.848, 7.041], [2.265, 7.297, 7.383], [4.86, 6.189, 5.704], [8.991, 9.588, 4.421], [9.801, 5.508, 10.945]]}}, "run_times": ["melt and quench on the learned potential PET-MAD-S 1.6 (with VASP's single points, to correct its pressure), 6 runs (99 to 102 atoms): 4,277 to 4,791 s each on 4 vCPUs (Intel Xeon).", "r²SCAN+rVV10 relaxation in VASP, 6 runs (99 to 102 atoms): 257 to 534 s each on 16 vCPUs (AMD EPYC, Intel Xeon).", "r²SCAN response to a field in VASP, 4 runs (99 to 102 atoms): 697 to 1,952 s each on 16 vCPUs (AMD EPYC, Intel Xeon).", "r²SCAN+rVV10 force constants in VASP, 4 runs (99 to 102 atoms): 611 to 860 s each on 16 vCPUs (AMD EPYC, Intel Xeon).", "r²SCAN+rVV10 elastic constants in VASP, 6 runs (99 to 102 atoms): 590 to 1,464 s each on 16 vCPUs (AMD EPYC, Intel Xeon).", "HSE06 levels in VASP, 4 runs (99 to 102 atoms): 129 to 218 s each on 16 vCPUs (AMD EPYC, Intel Xeon).", "r²SCAN optical spectrum in VASP, 4 runs (99 to 102 atoms): 716 to 835 s each on 16 vCPUs (AMD EPYC).", "r²SCAN response to a field in VASP (again, by damped steps, as the Born charges had missed their sum rule), 2 runs (99 to 101 atoms): 1,461 to 3,185 s each on 16 vCPUs (AMD EPYC, Intel Xeon)."]}